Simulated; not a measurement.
{"formula": "ZrNbB2", "space_group": "Amm2", "property": "electric field gradients and quadrupole couplings", "method": {"name": "r²SCAN", "program": "dft", "known_error": "In our tests on 74 crystals, 83 quadrupole couplings of various elements lay typically 10% from the measured ones, and within 25% four times in five, though small ones can be far off."}, "notes": ["The gradients are for atoms at rest. Vzz is the tensor's principal value of largest size. A coupling is the size of eQVzz/h, for the isotope's tabulated quadrupole moment Q (Stone, IAEA, INDC(NDS)-0833, 2021). A site's number counts its element's sites in the structure's order."], "caution": "Some of these results are doubtful; see the notes after them.", "values": {"sites": {"Zr": {"Vzz_1e21_V_per_m2": -2.31, "asymmetry": 0.53, "isotope": "91Zr", "quadrupole_coupling_size_MHz": 9.82, "highest_NQR_line_MHz": 2.81}, "Nb": {"Vzz_1e21_V_per_m2": -5.38, "asymmetry": 0.09, "isotope": "93Nb", "quadrupole_coupling_size_MHz": 41.7, "highest_NQR_line_MHz": 6.94}, "B1": {"Vzz_1e21_V_per_m2": 0.17, "asymmetry": 0.51, "Vzz_axis": "along a", "isotope": "11B", "quadrupole_coupling_size_MHz": 0.168, "highest_NQR_line_MHz": 0.088}, "B2": {"Vzz_1e21_V_per_m2": -0.33, "asymmetry": 0.17, "Vzz_axis": "along b", "isotope": "11B", "quadrupole_coupling_size_MHz": 0.324, "highest_NQR_line_MHz": 0.163}}}, "structure": {"cell": {"a": 3.186, "b": 3.412, "c": 9.167}, "sites": [["Zr", "2a", 0, 0, 0], ["Nb", "2b", 0.5, 0, 0.2868], ["B", "2a", 0, 0, 0.7066], ["B", "2b", 0.5, 0, 0.6009]], "relaxed_in": "r²SCAN", "starting_structure": "a calculated one from the Materials Project"}, "ground_state": {"method": "r²SCAN", "program": "dft", "energy_above_hull_meV_per_atom": 46, "magnetic_order": "none"}, "notes_on_the_results": {"notes": ["By Löwdin's projections, B1's p orbital along the axis of Vzz holds 0.82 electrons, and the two across it 0.91 each on average; B2's p orbital along the axis of Vzz holds 0.92 electrons, and the two across it 0.86 each on average. These counts move charge from anions to cations, so they compare only between sites with like neighbours, and to about 0.03 electron. In our tests an imbalance of under 0.2 electron followed the gradient poorly.", "At Zr and Nb, a coarser mesh of k-points may change the gradient by up to a quarter, or by 0.04 × 10²¹ V/m² where it is small."]}, "run_times": {"this_property": ["r²SCAN single point with electric field gradients, 2 runs (4 atoms): 12 s (7,488 k-points) and 30 s (21,168 k-points) on 16 vCPUs (AMD EPYC).", "r²SCAN single point (4 atoms, 4,160 k-points): 33 s on 4 vCPUs (AMD EPYC).", "Together these used 13 vCPU-minutes."]}}